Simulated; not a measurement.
{"formula": "HgZnTe2", "space_group": "Pmc2_1", "property": "band gap", "method": {"name": "HSE06, without phonons or spin–orbit coupling, but for the values that name the coupling", "program": "dft", "known_error": "In our tests on 150 semiconductors to which it gave 1 to 4 eV, HSE06 missed the measured gap by 0.3 eV on average, and was up to about 1 eV too narrow in ionic ones."}, "notes": ["The change that spin–orbit coupling makes to the gap is from HSE06 made self-consistent with it.", "In our tests on 16 gaps under 4 eV, HSE06 with the coupling was 0.2 eV narrower than measured on average, and it can be 1 eV narrower in an ionic crystal.", "The remaining notes are on the crystal's structure and ground state.", "The ground state's two gaps alone don't show whether spin–orbit coupling has inverted the bands."], "values": {"band_gap_eV": 1.0, "gap_type": "direct", "valence_top_at": "Γ", "conduction_bottom_at": "Γ", "least_direct_gap_eV": 1.0, "band_gap_with_spin_orbit_eV": 0.73, "least_direct_gap_with_spin_orbit_eV": 0.73}, "structure": {"cell": {"a": 4.421, "b": 7.71, "c": 7.327}, "sites": [["Hg", "2a", 0, 0.1731, 0], ["Zn", "2b", 0.5, 0.3364, 0.4907], ["Te", "2a", 0, 0.1769, 0.3834], ["Te", "2b", 0.5, 0.3497, 0.8512]], "relaxed_in": "r²SCAN+rVV10", "starting_structure": "a calculated one from the Alexandria database"}, "ground_state": {"method": "r²SCAN+rVV10", "program": "dft", "energy_above_hull_meV_per_atom": 13, "band_gap_eV": 0.55, "band_gap_with_spin_orbit_eV": 0.33, "magnetic_order": "none"}, "notes_on_the_results": {"notes": ["The remaining notes are on the crystal's structure and ground state.", "Another structure of this formula, one built by analogy in space group I-42d, lies 10 meV per atom below the crystal."]}, "run_times": {"this_property": ["HSE06 single point with band energies, 2 runs (8 atoms): 23 s (45 k-points, bands at 2 k-points) and 43 s (72 k-points, bands at 1 k-point) on 16 vCPUs (AMD EPYC).", "HSE06+SOC single point (8 atoms, 45 k-points): 2.1 min on 16 vCPUs (AMD EPYC).", "Together these used 52 vCPU-minutes."]}}